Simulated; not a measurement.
{"property": "adsorption energy", "adsorbate": "HfCp2Me2", "adsorbate_name": "bis(cyclopentadienyl)dimethylhafnium", "adsorbate_formula": "C12H16Hf", "surface": "bare Cu(111)", "series": ["Adsorption of compounds of Hf on bare Cu(111), changing the ligands", "Adsorption of the compounds MCp2Me2 on bare Cu(111), changing the central atom M", "Adsorption of HfCp2Me2 on the close-packed faces of bare metals, changing the metal", "Adsorption of HfCp2Me2 on the metals, nitrides and oxides that meet in selective deposition, changing the surface"], "definition": "The energy of the slab with one adsorbate, less those of the relaxed clean slab and the free adsorbate, so that a negative one means binding. It has no zero-point, thermal or spin–orbit term.", "method": "Plane-wave PAW DFT, with a dipole correction and Gaussian smearing of 0.2 eV, extrapolated to none. r²SCAN+rVV10 relaxed the slabs at a cutoff of 570 eV with a shifted 2×2 mesh, and their energies are single points with a shifted 4×4 mesh. rev-vdW-DF2 and vdW-DF2 each relaxed the lowest structure and its references again, with no search of its own (so a looser form may be lower in it) and with the slab scaled to its own lattice, at 510 eV (570 for vdW-DF2). The free adsorbate is in a box, at Γ with 0.01 eV of smearing, relaxed from a conformer that the learned potential OrbMol chose. The DFT code's cutoffs are the middle of a smooth edge, and its single points have its search for lower electronic states. The slab's runs have no spin.", "slab": "The slab was cut from the bulk crystal, with 4 atomic layers. The lowest 2 are held at the bulk's places. Its cell has 64 Cu, and one adsorbate on one side, which is 1.14 per nm².", "search": "The learned potential PET-MAD with D3 and another learned potential proposed poses from 240 starts and 48 further moves. DFT took a few steps in 14 trials, and went on to relax 4. The search was for the whole molecule, and didn't look for its reactions, whose products may lie much lower. A further search with PET-MAD, from 80 more starts, let the molecule's ligands slip on its metal, and DFT's trials include its best whole poses. Starts were put in contact, so a barrier may lie between the gas and a structure here.", "known_errors": "Against 16 measured energies of NH₃ and small organic molecules on Cu, Ag, Au and Pt, r²SCAN+rVV10 failed our check. It missed them by 0.22 eV on average (31% of their mean), always binding too strongly, and changes between like cases by 0.22 eV (42%). The other methods' errors in the energies were 11% in rev-vdW-DF2, 34% in vdW-DF2 and 55% in RPBE (4 cases). None of those adsorbates had Hf. Against the RPA on its own structures, on Cu, Ru, Mo and TiN, r²SCAN+rVV10 bound molecules more strongly by 0.42 eV on average (44%, in 38 cases), and atoms and radicals by 0.45 eV (12%, in 17). rev-vdW-DF2 did so by 21% and 13%. In 70 random cases, two searches that were at least as thorough as this one differed by over 0.05 eV in five (by up to 1.2 eV, or about 50%), and in a sixth only one of them found a minimum with the molecule whole. So a lower structure is missed in a few per cent or more. In 25 cases, 1.3 to 2 times the area moved the energy by 0.02 eV on average (1%), and 0.19 at most. On ten metallic faces two more held layers moved CO's and O's energies by 0.06 eV on average (2%), and by 0.13 at most.", "adsorption_energy_eV": {"r²SCAN+rVV10": -0.93, "rev-vdW-DF2": -0.71, "vdW-DF2": -0.6}, "agreement": "The 3 functionals agree on the sign. They span 0.33 eV, or 35% of r²SCAN+rVV10's value.", "log10_of_the_desorption_rate_per_s": {"about": "Only an estimate, which takes the binding energy for the barrier. Its prefactor of 1e16 per second is assumed, and could be off by two or three powers of ten. Each 0.1 eV of error in the energy is about another, and r²SCAN+rVV10 mostly binds too strongly, so the true rate is probably higher, and may lie outside the range. A reaction may come first.", "150 °C": {"r²SCAN+rVV10": 5, "range_over_the_functionals": [5, 9]}, "300 °C": {"r²SCAN+rVV10": 8, "range_over_the_functionals": [8, 11]}}, "in_r²SCAN+rVV10": {"geometry": {"about": "A bond here is a distance within 0.4 Å of the sum of two covalent radii, or 0.3 Å with H, and a partial one within about 0.7 Å.", "binding": "Its H is near enough to the surface's Cu for a long or partial bond.", "bonds_to_the_surface": {"adsorbate H (which had bonds to 1 C) to surface Cu": {"ang": [1.97], "bond_index_ICOBI": [0.03]}}, "height_of_its_lowest_C_over_the_outermost_Cu_ang": 2.61, "its_most_changed_bonds_free_and_adsorbed_ang": {"Hf–C": [[2.242, 2.274], [2.493, 2.479], [2.525, 2.516], [2.525, 2.516]], "C–H": [[1.096, 1.117], [1.079, 1.084], [1.078, 1.083], [1.079, 1.082]]}, "largest_move_in_the_slab_but_for_H_ang": {"Cu": 0.09}, "shortest_distance_to_its_periodic_images_ang": 4.66}, "parts_of_the_energy_eV": {"straining_the_slab": 0.03, "straining_the_adsorbate": 0.11, "between_its_periodic_images_without_the_slab": -0.06, "joining_the_two_in_those_shapes": -1.01}, "rVV10's_term_within_the_whole_eV": -0.63, "bader_charges_e": {"net_on_the_adsorbate's_atoms": 0.04, "at_its_closest_bonds_before_and_after": {"adsorbate H (which had bonds to 1 C)": [-0.03, -0.04], "surface Cu": [-0.03, 0.09]}}, "dipole_of_the_free_adsorbate_debye": 1.79, "work_function_clean_and_covered_eV": [4.93, 3.87], "d_band_centre_of_the_clean_site_from_the_fermi_level_eV": {"Cu": -2.6}, "other_relaxed_structures": [{"binding": "Its C is near enough to the surface's Cu for a long or partial bond.", "closest_bonds": ["adsorbate C (which had bonds to 2 C, 1 H and 1 Hf) to surface Cu, 2.73 Å"], "energy_from_the_same_zero_eV": -0.88}], "structure": {"about": "In Å, from the slab's nearest atom, with z along the outward normal.", "cell_ang": [[10.07, 0.0, 0.0], [-5.035, 8.721, 0.0], [0.0, 0.0, 27.0]], "adsorbate": ["Hf -1.14 -0.19 4.42", "C -1.74 2.05 3.43", "C -2.95 1.34 3.66", "C -3.10 1.20 5.06", "C -1.99 1.80 5.69", "C -1.15 2.32 4.68", "H -1.35 2.32 2.46", "H -3.63 0.99 2.90", "H -3.93 0.72 5.56", "H -1.80 1.84 6.75", "H -0.21 2.83 4.84", "C -2.61 -1.94 5.39", "C -2.81 -1.98 3.98", "C -1.62 -2.45 3.39", "C -0.68 -2.69 4.42", "C -1.29 -2.38 5.65", "H -3.34 -1.64 6.13", "H -3.72 -1.71 3.46", "H -1.46 -2.59 2.33", "H 0.34 -3.02 4.28", "H -0.83 -2.45 6.62", "C 0.55 -0.02 5.89", "H 1.11 0.90 5.71", "H 1.24 -0.87 5.79", "H 0.23 0.00 6.93", "C 0.12 -0.11 2.53", "H -0.74 -0.14 1.82", "H 0.76 -0.99 2.41", "H 0.69 0.82 2.44"], "nearest_atoms_of_the_slab": ["Cu 0.00 0.00 0.00", "Cu -1.28 -2.19 -0.12", "Cu -1.28 2.20 -0.11", "Cu -2.55 0.00 -0.11", "Cu 1.26 -2.20 -0.10", "Cu 1.25 2.20 -0.10", "Cu -2.53 -4.36 -0.08", "Cu 2.53 0.00 -0.09", "Cu -3.79 2.18 -0.09", "Cu -0.01 -4.36 -0.09", "Cu -3.79 -2.18 -0.08", "Cu -5.04 0.00 -0.08", "Cu -2.53 4.36 -0.08", "Cu -0.01 4.37 -0.08"]}}, "as_the_other_functionals_relaxed_it": {"rev-vdW-DF2": {"lattice_longer_by_percent": 1.3, "distance_from_its_H_to_Cu_ang": 2.04}, "vdW-DF2": {"lattice_longer_by_percent": 5.4, "binding": "No atom of it is within bonding distance of the surface, and it has no ordinary hydrogen bond.", "distance_from_its_H_to_Cu_ang": 2.44}}, "orbital_levels_from_the_vacuum_eV": {"about": "An empty level within 1.2 eV of the vacuum is left out.", "r²SCAN+rVV10": {"free_adsorbate": {"highest_filled": -5.95, "lowest_empty": -1.53}}}, "runs_below": "They are those on the slab with its adsorbate, and any that ran out of memory. The references' had like inputs, and are left out with their warnings. The first steps were stopped after six on purpose, which the DFT code can call a failure.", "run_times": ["relaxations with a learned potential, and not DFT (93 atoms): 35 s on one shared H100.", "search for poses with the learned potential PET-MAD-S 1.6.0 and D3, 2 runs (93 atoms): 1,369 to 1,384 s each on 16 vCPUs (AMD EPYC, Intel Xeon).", "r²SCAN+rVV10 first steps from several poses in the DFT code, 4 runs (93 atoms): 524 to 1,001 s each on 8 vCPUs (AMD EPYC).", "r²SCAN+rVV10 relaxation, 4 runs (93 atoms): 395 to 574 s each on 8 vCPUs (AMD EPYC).", "r²SCAN+rVV10 single point, 3 runs (93 atoms): 392 to 830 s each on 16 vCPUs (AMD EPYC, Intel Xeon).", "rev-vdW-DF2 relaxation (93 atoms): 606 s on 8 vCPUs (AMD EPYC).", "rev-vdW-DF2 single point (93 atoms): 141 s on 16 vCPUs (AMD EPYC).", "vdW-DF2 relaxation (93 atoms): 550 s on 8 vCPUs (AMD EPYC).", "vdW-DF2 single point (93 atoms): 164 s on 16 vCPUs (AMD EPYC)."]}